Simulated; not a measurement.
{"formula": "NdBi2O4Br", "space_group": "P4/mmm", "property": "point defect", "of": {"defect": "Mg on Nd's site"}, "method": {"name": "HSE06 supercell at one k-point, with the atoms held where r²SCAN left them after a search in PBEsol, and corrected for its size", "program": "VASP 6.6.1, with our DFT code for the band gap and the permittivities, and pydefect 0.10.1 for the correction"}, "notes": ["Charges from +3 to −1 were calculated, in a supercell of 64 atoms whose images lie 11.2 Å apart. There, at one mean-value k-point, away from Γ, VASP relaxed 16 defect structures with PBEsol, and then, with r²SCAN, the best at each charge that the defect held. A relaxation stops, often at its first step in the second functional, once it is predicted to gain under 4 meV more in the first or 8 meV in the second, and that gain is counted. One that runs out of steps may have up to 50 meV left. The size correction (after Kumagai and Oba) uses a static permittivity of 15 to 35 by axis.", "This Mg has no valence electron left to give once the defect's charge is −1, so at +1 the further holes are on the host's atoms. Only the nearest neighbours are listed, so longer bonds may be left out.", "The remaining notes are on the crystal's structure and ground state.", "Nd is calculated as trivalent, with its 4f electrons held in the core, so their moment and levels are left out. Its PAW file is pslibrary's, regenerated with an added f projector that was set by agreement with VASP.", "The gap in r²SCAN is typically 20 to 30% too narrow, by our tests.", "With spin–orbit coupling a gap in r²SCAN is usually too narrow, so it needn't be nearer the real one than the gap without.", "The ground state's values with spin–orbit coupling are our DFT code's without it, plus the changes that VASP finds in r²SCAN, since our DFT code can't add it with our PAW files that hold 4f electrons in the core."], "caution": "Some of these results are doubtful; see the notes after them.", "values": {"host_band_gap_eV": 2.14, "stable_charges": [2, 1, -1], "transition_levels": [{"charges": "+2/+1", "above_valence_band_eV": 0.56, "below_conduction_band_eV": 1.57}, {"charges": "+1/-1", "above_valence_band_eV": 0.71, "below_conduction_band_eV": 1.42}]}, "structure": {"cell": {"a": 3.945, "c": 9.344}, "sites": [["Nd", "1a", 0, 0, 0], ["Bi", "2h", 0.5, 0.5, 0.272], ["O", "4i", 0, 0.5, 0.1571], ["Br", "1b", 0, 0, 0.5]], "relaxed_in": "r²SCAN", "starting_structure": "a measured one from the Crystallography Open Database"}, "ground_state": {"method": "r²SCAN", "program": "our DFT code", "energy_above_hull_meV_per_atom": 0, "magnetic_order_without_4f_moments": "none"}, "notes_on_the_results": {"notes": ["VASP then ran HSE06 on five of the defect's structures and on the perfect cell, with the atoms held. Those are the states that were stable in r²SCAN or might become so, and the hybrid hasn't tested any other charge. The valence-band top is the perfect cell's highest level, moved by r²SCAN's step from its k-point to the true top, and the gap of 2.1 eV is HSE06's by our DFT code. These values leave out spin–orbit coupling, which narrows the ground state's gap by 0.17 eV. The 4f electrons of Nd are held in the core, so any band edge, level or trapping that they would bring is left out.", "As the Fermi level rises through the gap, the defect's charge goes from +2 to +1, then −1. (+2/+1) lies 0.56 eV above the valence-band top and 1.57 eV below the conduction-band bottom. (+1/−1) lies 0.71 eV above the valence-band top and 1.42 eV below the conduction-band bottom. It takes more than one electron at once (negative U), and there the charge 0 lies 0.59 eV higher.", "Counting from the valence-band top, the study from r²SCAN's energies, in the same gap, has (+2/+1) at 0.50 eV; (+1/−1) at 0.60 eV.", "At a charge of −1, it has 8 O at 2.36 to 2.39 Å, where Nd had 8 O at 2.46 Å. At a charge of +1, it has 7 O at 2.17 to 2.50 Å, where Nd had 8 O at 2.46 Å (of which 1 O is now 2.94 Å away), and lies 0.3 Å off the site, and one O atom has moved 1.5 Å off its site, and two O have formed a bond of 1.51 Å. At a charge of +2, with one unpaired electron and 91% of the atoms' spin on two O, it has 7 O at 2.11 to 2.41 Å, where Nd had 8 O at 2.46 Å (of which 1 O is now 2.94 Å away), and lies 0.4 Å off the site, and one O atom has moved 1.4 Å off its site, and two O have formed a bond of 1.36 Å.", "At a charge of +2, HSE06 leaves a force of 1.5 eV/Å, net of any in the perfect cell, on an atom, so that state might gain up to some tenths of an eV by relaxing.", "The remaining notes are on the crystal's structure and ground state.", "The ground state's band edges weren't searched for again with spin–orbit coupling, so its gap with that may be too wide."], "on_the_method": {"known_error": "Only two deep acceptors' levels were checked, which were 0.06 and 0.13 eV deeper than measured."}}, "run_times": {"this_property": ["Our DFT code, r²SCAN single point, 2 runs (8 atoms): 5 s (64 k-points) and 6 s (256 k-points) on 4 vCPUs (Intel Xeon).", "Our DFT code, HSE06 single point with band energies (8 atoms, 64 k-points, bands at 1 k-point): 20 s on 16 vCPUs (Intel Xeon).", "Our DFT code, r²SCAN single point with band energies (8 atoms, 128 k-points, bands at 4 k-points): 5 s on 4 vCPUs (AMD EPYC).", "Our DFT code, r²SCAN DFPT Γ-point phonons, permittivity and Born charges with their ground state (8 atoms, 100 k-points, 400-point k-mesh for the field's response in a reduced basis, 1,176-point k-mesh for the sum of the electric susceptibility): 61 s on 16 vCPUs (AMD EPYC).", "pydefect, finite-size charge corrections, 26 runs: 2 to 4 s each on 4 vCPUs, summing to 70 s.", "Its runs, timed or not, include those on the perfect crystal, and the semilocal search for the defect's structures."]}}